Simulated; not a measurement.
{"defect": "a vacancy of C", "place": "1.4 Å into the 4H-SiC from interface 1, the Si face, (0001), of 4H-SiC under Al₂O₃", "stack": "Al₂O₃ on 4H-SiC(0001)", "series": ["the C vacancy in a stack of Al₂O₃ on 4H-SiC(0001), by its depth at interface 1, the Si face, (0001), of 4H-SiC under Al₂O₃"], "model": "The clean cell has 285 atoms and is 11.1 × 11.1 Å in the plane. It repeats 12 Å of 4H-SiC and 12 Å of amorphous Al₂O₃, with no vacuum. The cell is a periodic stack of 12 Å of 4H-SiC(0001), at its own r²SCAN lattice in the plane, and 12 Å of amorphous Al₂O₃, of about 3.1 g/cm³. The channel's two faces have 13 Si–O, 7 C–Al, 6 C–O, 2 C–H and 2 Si–H bonds. The film has just enough oxygen to close every shell. The learned potentials NEP89 and PET-MAD melted the film and cooled it over about 90 ps, with restraints that kept the faces' chosen bonds, the layers and a small dipole, and kept it from crystallising. It was chosen from several such quenches for a clean gap and a weak field in the channel, in r²SCAN. r²SCAN made and undid 12 defects in it, to let it settle, and relaxed its atoms and its period. A real interface has many local structures, and this is only one model. The disorder of so small a cell leaves a built-in field of about 0.9 V/nm in the film, in HSE06, which shifts its levels with depth.", "method": "Plane-wave PAW DFT in our DFT code, with waves that fade out about a cutoff of 510 eV and end at 561, the one k-point (¼, ¼, ¼) and 0.01 eV of Gaussian smearing. The meta-GGA r²SCAN and the screened hybrid HSE06 each relaxed all the atoms, at a fixed lattice. The learned potential PET-MAD, which knows no charge, relaxed 84 starts near this site and proposed 32 forms. Rough neutral single points, and then the relaxed states' orbitals, suggested which charges could be stable with the Fermi level between about -1.6 and 3.9 eV on HSE06's scale below. No charge past ±4 was tried, nor past ±2 in a cell that differs from the clean one only by an O atom or an added H. r²SCAN relaxed the likeliest forms, and some that were built by rule, with the charge +4, +3, +2, +1, 0, −1, −2, −3 or −4. In each charge that it held, it also relaxed any new form among the lowest two that another learned potential found from those forms and 32 or more distortions. That search had two rounds, whose starts and forms are counted together, repeats included. The second had more and other distortions, and handed up to twice as many forms to r²SCAN. In the end, in the model of the images, one Gaussian and its dipole were replaced, unless that gave a lower energy, by three Gaussian charges of either sign, at the defect's centre and 4 Å above and below it, which add up to its own and are fitted to the far atoms' potential. The forms were then ranked again. HSE06 relaxed the lowest of them and further starts, with the charge +4, +3, +2, +1, 0, −1 or −2. Each charge's lowest state was then solved again, in every functional, with a free spin and a search for lower electronic states. A charge counts only if it stays at the defect. Its periodic images are removed by this study's own solution of Komsa and Pasquarello's model, with a Gaussian charge and a fitted dipole between layers of calculated permittivity, lined up at the far atoms. As a check, HSE06 relaxed each state again in a cell of twice the area, without that search. A layer's band edges are calculated apart, in the same functional on a k-mesh, and lined up by the potential at its inner atoms. They are the bulk material's, and lack a thin layer's confinement, though a monolayer's are those of the lone sheet. A crystal's have r²SCAN's shift from spin–orbit coupling, which nothing else has, and a glass's lie in the tails of its bands. No energy has vibrations or temperature.", "known_errors": "Against 10 measured levels of dangling bonds at Si and SiC under SiO₂, HSE06 was 0.58 eV off on average (28% of the gap). That failed our check, as it did no better between like cases than predicting no change. On Si its +1/0 levels were on average 0.31 eV too low (28%), and its 0/−1 levels 0.13 eV too high (12%). On SiC those of a C adatom over a second-layer C, which may not be the measured centre, were 2.01 eV too high (62%). On the hollow site, which was tried afterwards, its +1/0 level was 0.43 eV too low (13%), and its 0/−1 level 0.92 eV too high (28%). Against 46 measured levels of main-group defects in bulk crystals, placed in the middle of such stacks' channels, HSE06 gave a value for 43, and was 0.13 eV off on average (7% of the gap). That missed our marks, but beat predicting no change between like cases. Against 24 measured levels of transition metals placed likewise, HSE06 was 0.18 eV off on average (13% of the gap). That passed our check. Against 9 measured levels in insulators, which are less surely assigned, HSE06 gave a value for 7, and was 0.54 eV off on average (8% of the insulator's calculated gap), mostly too low. That missed our marks, but beat predicting no change between like cases. Against 36 measured valence offsets at insulators, HSE06 was 0.73 eV off on average (36% of their size), mostly too low. That missed our marks, but beat predicting no change between like cases. HSE06's isotropic hyperfine couplings were a median of 22% from 9 measured ones. That missed our marks, but beat predicting no change between like cases. This stack's HSE06 barrier for holes from 4H-SiC into amorphous Al₂O₃, at its (0001) face, is 0.25 eV (14%) under one laboratory's measurement. This stack's HSE06 barrier for electrons from 4H-SiC into amorphous Al₂O₃, at its (0001) face, is 0.89 eV (57%) under one laboratory's measurement. A 4×4 k-mesh moved r²SCAN's formation energies of seven defects by up to 0.03 eV (about 1%) in a stack on Si that is 12 Å wide, and a Si vacancy's by 0.18 eV (about 5%) in one of 11 Å. The search for forms had one round unless the method says two, and it can miss a lower one, above all in a glass. After one round, a harder search put some charge over 0.1 eV lower in r²SCAN in 18 of 70 random defects, by 0.55 eV on average (19% of those formation energies) and up to 1.3. After two, a third round did so in 8 of 50 others, by 0.47 eV on average (23% of those formation energies) and up to 1.0. A state with fewer than two unpaired electrons had our DFT code's light search for lower electronic states, and its standard one lowered none of 180 such states. In 139 defects, VASP's r²SCAN levels on the same structures differed by 0.02 eV on average (0.8% of the first layer's HSE06 gap).", "notes": ["In HSE06's charge +4, +3, +2 and +1 a neighbouring O has moved into the vacant site and left its own, which makes another defect. So a level between such a charge and another joins two different defects."], "conventions": "Edges, levels and orbitals count from each functional's own valence edge of 4H-SiC, where that layer comes nearest to the defect. A formation energy has the Fermi level there, and exchanges atoms with graphite. A solid element has its r²SCAN structure, a dense k-mesh, and no spin unless it's Cr, Mn, Fe, Co or Ni. Atoms keep their numbers in the clean stack. The near atoms' places count from the defect's centre, with z across the layers. Each is at its periodic image nearest that, so a bond may cross the cell's edge. An IAO charge is an atom's charge in our DFT code's intrinsic atomic orbitals. A distortion includes any shift of whole layers against each other, which so small a cell can exaggerate.", "the_site_in_the_clean_stack_in_HSE06": {"atoms": [{"atom": "C124", "bonds_angstrom": ["Si 1.871", "Si 1.882", "Si 1.882", "Si 1.893"], "bond_angles_degrees": [108.4, 108.6, 108.9, 109.8, 110.3, 110.9], "iao_charge": -1.1}], "distances_between_its_neighbours_angstrom": [3.04, 3.06, 3.07, 3.08, 3.09, 3.1]}, "band_edges_eV": {"HSE06": {"4H-SiC": {"valence": 0.0, "conduction": 3.13}, "amorphous Al₂O₃": {"valence": -1.59, "conduction": 3.85}}, "HISS": {"4H-SiC": {"valence": 0.0, "conduction": 3.67}, "amorphous Al₂O₃": {"valence": -1.9, "conduction": 4.6}}, "TASK": {"4H-SiC": {"valence": 0.0, "conduction": 2.96}, "amorphous Al₂O₃": {"valence": -1.36, "conduction": 4.76}}, "r²SCAN": {"4H-SiC": {"valence": 0.0, "conduction": 2.6}, "amorphous Al₂O₃": {"valence": -1.19, "conduction": 3.18}}, "G₀W₀ from HSE06, in the bulk crystal, on HSE06's scale, with no like correction to the defect's levels": {"known_error": "G₀W₀'s edges aren't shown to be better than the hybrids'. It has no vertex terms or vibrations, its gap of Si is 1.41 eV, or 26% over the 1.12 measured at room temperature, and a start from r²SCAN made seven crystals' gaps 6 to 15% narrower.", "4H-SiC": {"valence": -0.68, "conduction": 3.01}}}, "lowest held charges as the Fermi level rises through the gap of 4H-SiC": {"HSE06": ["+4", "+2", "0", "−2"], "HISS": ["+4", "+2", "0", "−2"], "TASK": ["+2", "0", "−2"], "r²SCAN": ["+2", "0", "−2"]}, "charge_transition_levels": [{"charges": "+4/+3", "eV": {"HSE06": 0.18, "HISS": 0.5, "TASK": -0.1, "r²SCAN": -0.36}, "against 4H-SiC": {"in the gap": ["HSE06", "HISS"], "under the valence edge": ["TASK", "r²SCAN"]}, "in_HSE06": {"both_charges_can_be_the_lowest": false, "note": "The two charges differ in their bonds, so the distortion and any relaxation energy include that rebonding, which may have a barrier.", "from the edges of 4H-SiC, eV": {"over_valence": 0.18, "under_conduction": 2.95}, "from the edges of amorphous Al₂O₃, eV": {"over_valence": 1.77, "under_conduction": 3.67}, "at the fixed atoms of charge +4": {"vertical_level_eV": 2.14, "relaxation_energy_eV": 1.96}, "eV in a cell of twice the area": 0.2}}, {"charges": "+4/+2", "eV": {"HSE06": 0.1, "HISS": 0.46, "TASK": -0.27, "r²SCAN": -0.36}, "against 4H-SiC": {"in the gap": ["HSE06", "HISS"], "under the valence edge": ["TASK", "r²SCAN"]}, "in_HSE06": {"both_charges_can_be_the_lowest": true, "mass_weighted_distortion_angstrom_root_u": 8.1, "note": "The two charges differ in their bonds, so the distortion and any relaxation energy include that rebonding, which may have a barrier.", "from the edges of 4H-SiC, eV": {"over_valence": 0.1, "under_conduction": 3.04}, "from the edges of amorphous Al₂O₃, eV": {"over_valence": 1.68, "under_conduction": 3.75}, "eV in a cell of twice the area": 0.1}}, {"charges": "+3/+2", "eV": {"HSE06": 0.01, "HISS": 0.42, "TASK": -0.45, "r²SCAN": -0.37}, "against 4H-SiC": {"in the gap": ["HSE06", "HISS"], "under the valence edge": ["TASK", "r²SCAN"]}, "in_HSE06": {"both_charges_can_be_the_lowest": false, "note": "The two charges differ in their bonds, so the distortion and any relaxation energy include that rebonding, which may have a barrier.", "from the edges of 4H-SiC, eV": {"over_valence": 0.01, "under_conduction": 3.12}, "from the edges of amorphous Al₂O₃, eV": {"over_valence": 1.6, "under_conduction": 3.84}, "at the fixed atoms of charge +3": {"vertical_level_eV": 1.57, "relaxation_energy_eV": 1.55}, "eV in a cell of twice the area": -0.01}}, {"charges": "+2/+1", "eV": {"HSE06": 2.09, "HISS": 2.46, "TASK": 1.73, "r²SCAN": 1.6}, "against 4H-SiC": {"in the gap": ["HSE06", "HISS", "TASK", "r²SCAN"]}, "in_HSE06": {"both_charges_can_be_the_lowest": false, "mass_weighted_distortion_angstrom_root_u": 2.3, "from the edges of 4H-SiC, eV": {"over_valence": 2.09, "under_conduction": 1.05}, "from the edges of amorphous Al₂O₃, eV": {"over_valence": 3.67, "under_conduction": 1.77}, "at the fixed atoms of charge +2": {"vertical_level_eV": 2.79, "relaxation_energy_eV": 0.7}, "at the fixed atoms of charge +1": {"vertical_level_eV": 1.35, "relaxation_energy_eV": 0.74}, "eV in a cell of twice the area": 2.04}}, {"charges": "+2/0", "eV": {"HSE06": 1.92, "HISS": 2.39, "TASK": 1.47, "r²SCAN": 1.45}, "against 4H-SiC": {"in the gap": ["HSE06", "HISS", "TASK", "r²SCAN"]}, "in_HSE06": {"both_charges_can_be_the_lowest": true, "mass_weighted_distortion_angstrom_root_u": 12.3, "note": "The two charges differ in their bonds, so the distortion and any relaxation energy include that rebonding, which may have a barrier.", "from the edges of 4H-SiC, eV": {"over_valence": 1.92, "under_conduction": 1.22}, "from the edges of amorphous Al₂O₃, eV": {"over_valence": 3.51, "under_conduction": 1.93}, "eV in a cell of twice the area": 1.89}}, {"charges": "+1/0", "eV": {"HSE06": 1.75, "HISS": 2.32, "TASK": 1.21, "r²SCAN": 1.31}, "against 4H-SiC": {"in the gap": ["HSE06", "HISS", "TASK", "r²SCAN"]}, "in_HSE06": {"both_charges_can_be_the_lowest": false, "mass_weighted_distortion_angstrom_root_u": 12.8, "note": "The two charges differ in their bonds, so the distortion and any relaxation energy include that rebonding, which may have a barrier.", "from the edges of 4H-SiC, eV": {"over_valence": 1.75, "under_conduction": 1.38}, "from the edges of amorphous Al₂O₃, eV": {"over_valence": 3.34, "under_conduction": 2.1}, "at the fixed atoms of charge 0": {"vertical_level_eV": 0.41, "relaxation_energy_eV": 1.34}, "eV in a cell of twice the area": 1.74}}, {"charges": "0/−1", "eV": {"HSE06": 3.12, "HISS": 3.59, "TASK": 2.86, "r²SCAN": 2.61}, "against 4H-SiC": {"in the gap": ["HSE06", "HISS", "TASK"], "over the conduction edge": ["r²SCAN"]}, "in_HSE06": {"both_charges_can_be_the_lowest": false, "from the edges of 4H-SiC, eV": {"over_valence": 3.12, "under_conduction": 0.01}, "from the edges of amorphous Al₂O₃, eV": {"over_valence": 4.71, "under_conduction": 0.73}, "at the fixed atoms of charge −1": {"vertical_level_eV": 1.9, "relaxation_energy_eV": 1.22}, "eV in a cell of twice the area": 3.12}}, {"charges": "0/−2", "eV": {"HSE06": 2.92, "HISS": 3.34, "TASK": 2.62, "r²SCAN": 2.48}, "against 4H-SiC": {"in the gap": ["HSE06", "HISS", "TASK", "r²SCAN"]}, "in_HSE06": {"both_charges_can_be_the_lowest": true, "note": "The two charges differ in their bonds, so the distortion and any relaxation energy include that rebonding, which may have a barrier.", "from the edges of 4H-SiC, eV": {"over_valence": 2.92, "under_conduction": 0.21}, "from the edges of amorphous Al₂O₃, eV": {"over_valence": 4.51, "under_conduction": 0.93}, "eV in a cell of twice the area": 2.88}}, {"charges": "−1/−2", "eV": {"HSE06": 2.72, "HISS": 3.1, "TASK": 2.37, "r²SCAN": 2.34}, "against 4H-SiC": {"in the gap": ["HSE06", "HISS", "TASK", "r²SCAN"]}, "in_HSE06": {"both_charges_can_be_the_lowest": false, "mass_weighted_distortion_angstrom_root_u": 2.7, "note": "The two charges differ in their bonds, so the distortion and any relaxation energy include that rebonding, which may have a barrier.", "from the edges of 4H-SiC, eV": {"over_valence": 2.72, "under_conduction": 0.41}, "from the edges of amorphous Al₂O₃, eV": {"over_valence": 4.31, "under_conduction": 1.13}, "at the fixed atoms of charge −1": {"vertical_level_eV": 3.78, "relaxation_energy_eV": 1.06}, "at the fixed atoms of charge −2": {"vertical_level_eV": 1.98, "relaxation_energy_eV": 0.74}, "eV in a cell of twice the area": 2.64}}], "U = E(q+1) + E(q−1) − 2E(q), in eV, by q": {"+3": {"HSE06": -0.17, "HISS": -0.08, "TASK": -0.35, "r²SCAN": -0.01}, "+2": {"HSE06": 2.07, "HISS": 2.05, "TASK": 2.18, "r²SCAN": 1.96}, "+1": {"HSE06": -0.33, "HISS": -0.14, "TASK": -0.52, "r²SCAN": -0.29}, "0": {"HSE06": 1.37, "HISS": 1.26, "TASK": 1.65, "r²SCAN": 1.3}, "−1": {"HSE06": -0.4, "HISS": -0.49, "TASK": -0.49, "r²SCAN": -0.27}}, "charge_states": [{"charge": "+4", "formation_energy_eV": {"HSE06": 0.42, "HISS": -0.77, "r²SCAN": 2.35}, "in_HSE06": {"net_spin_moment_mu_B": 0, "atoms": [{"atom": "Si140", "bonds_angstrom": {"O155": 1.765, "C121": 1.79, "C128": 1.79, "C95": 2.144}, "bond_angles_degrees": [89.4, 95.3, 96.7, 116.3, 119.1, 123.2], "iao_charge": 1.33, "iao_charge_in_the_clean_stack": 1.27}, {"atom": "Si139", "bonds_angstrom": {"O154": 1.569, "C127": 1.822, "C123": 1.839, "O155": 1.986}, "bond_angles_degrees": [99.4, 104.2, 107.6, 111.0, 115.5, 117.0], "iao_charge": 1.41, "iao_charge_in_the_clean_stack": 1.28}, {"atom": "Si149", "bonds_angstrom": {"O164": 1.585, "C135": 1.806, "C134": 1.813}, "bond_angles_degrees": [110.1, 116.7, 124.0], "iao_charge": 1.4, "iao_charge_in_the_clean_stack": 1.28}, {"atom": "Si109", "bonds_angstrom": {"C94": 1.815, "C104": 1.816, "C95": 1.871, "O155": 1.888}, "bond_angles_degrees": [94.7, 103.9, 108.6, 113.9, 114.6, 117.8], "iao_charge": 1.21, "iao_charge_in_the_clean_stack": 1.06}, {"atom": "O154", "bonds_angstrom": {"Si139": 1.569, "Al221": 1.795}, "bond_angles_degrees": [138.9], "iao_charge": -0.88, "iao_charge_in_the_clean_stack": -0.85}, {"atom": "Al274", "bonds_angstrom": {"O189": 1.786, "O257": 1.791, "O199": 1.843, "O153": 1.871}, "bond_angles_degrees": [84.3, 100.5, 102.4, 108.7, 111.8, 139.9], "iao_charge": 1.4, "iao_charge_in_the_clean_stack": 1.34}, {"atom": "O155", "bonds_angstrom": {"Si140": 1.765, "Si109": 1.888, "Si139": 1.986}, "bond_angles_degrees": [93.2, 112.5, 121.5], "iao_charge": -0.78, "iao_charge_in_the_clean_stack": -0.86}, {"atom": "Al217", "bonds_angstrom": {"O205": 1.767, "O223": 1.84, "O191": 1.847, "O164": 1.904, "O165": 1.911}, "iao_charge": 1.32, "iao_charge_in_the_clean_stack": 1.27}], "distances_across_the_defect_angstrom": {"Si140–Si109": 2.66, "Si139–Si109": 3.22, "Si140–Si139": 3.28, "Si149–Si109": 3.41, "Si139–Si149": 3.43, "Si140–Si149": 3.46}, "new_bonds_angstrom": {"C95–Si140": 2.14, "Si109–O155": 1.89, "Si139–O155": 1.99, "Al197–O278": 2.1, "O223–Al273": 1.85}, "broken_bonds_angstrom": {"O154–Al274": 2.91, "O155–Al217": 4.12, "O155–Al221": 3.9, "O223–Al233": 3.18}, "largest_move_of_a_host_atom_angstrom": {"within 5 Å": 2.86, "beyond": 0.36}, "localised_orbitals": [{"eV": 1.95, "spin": "both", "filling": 0.0, "share_on_the_near_atoms": 0.54, "largest_shares": {"Si140": 0.11, "Si109": 0.1, "O155": 0.07, "Si149": 0.04}}], "included_correction_for_periodic_images_eV": 1.74, "near_atoms_angstrom": {"O155": [0.1, 0.11, -0.21], "Si140": [0.45, 1.84, -0.24], "Si139": [1.37, -1.2, 0.56], "Si109": [-0.01, -0.01, -2.09], "Si149": [-1.98, -0.46, 0.67], "O154": [1.21, -0.85, 2.08], "O164": [-1.76, -0.17, 2.21], "C134": [-2.11, -2.12, -0.04], "C123": [0.84, -2.88, 0.03], "C95": [0.43, 1.78, -2.38], "C127": [3.0, -0.66, -0.06], "C94": [1.29, -1.2, -2.53], "C104": [-1.72, -0.43, -2.55], "C135": [-3.02, 0.82, -0.07], "C121": [-0.9, 3.0, -0.09], "C128": [2.17, 2.3, -0.06], "Si112": [3.02, -0.68, -1.95], "O223": [0.23, 1.17, 3.54], "Al221": [1.85, 0.34, 3.27], "Al217": [-1.59, 1.36, 3.34], "O165": [-2.47, 2.59, 2.18], "O199": [2.4, -1.25, 4.27], "O205": [-2.87, 0.61, 4.3], "O153": [2.3, -4.14, 2.32], "Al274": [2.14, -3.01, 3.8], "O191": [-1.28, 2.95, 4.22], "O189": [0.76, -3.73, 4.68], "O257": [3.49, -3.98, 4.47]}}, "change of HSE06's formation energy in a cell of twice the area, eV": 0.05, "higher_forms_without_the_electronic_search": {"r²SCAN": [{"eV_higher": 0.49, "net_spin_moment_mu_B": 0, "new_bonds_angstrom": {"Si109–O155": 1.76, "Si139–O155": 1.81, "Si140–O154": 1.9, "Al197–O278": 2.11, "O223–Al273": 1.87}, "broken_bonds_angstrom": {"O154–Al274": 4.07, "O155–Al217": 4.41, "O155–Al221": 4.08, "O164–Al175": 2.35, "O223–Al233": 2.78}}]}}, {"charge": "+3", "formation_energy_eV": {"HSE06": 0.6, "HISS": -0.27, "r²SCAN": 1.99}, "in_HSE06": {"net_spin_moment_mu_B": 1, "atoms": [{"atom": "Si140", "bonds_angstrom": {"C121": 1.833, "C128": 1.841, "O155": 1.923}, "bond_angles_degrees": [108.4, 108.4, 114.8], "iao_charge": 0.94, "iao_charge_in_the_clean_stack": 1.27}, {"atom": "Si139", "bonds_angstrom": {"O154": 1.576, "C127": 1.827, "C123": 1.839, "O155": 1.978}, "bond_angles_degrees": [98.7, 106.8, 107.7, 110.2, 115.1, 116.7], "iao_charge": 1.4, "iao_charge_in_the_clean_stack": 1.28}, {"atom": "Si149", "bonds_angstrom": {"O164": 1.598, "C135": 1.819, "C134": 1.826, "O155": 2.113}, "bond_angles_degrees": [101.8, 103.7, 104.9, 108.3, 114.8, 121.2], "iao_charge": 1.4, "iao_charge_in_the_clean_stack": 1.28}, {"atom": "Si109", "bonds_angstrom": {"C104": 1.838, "C94": 1.84, "C95": 1.841, "O155": 1.897}, "bond_angles_degrees": [104.2, 104.4, 106.5, 113.2, 113.4, 114.0], "iao_charge": 1.19, "iao_charge_in_the_clean_stack": 1.06}, {"atom": "O154", "bonds_angstrom": {"Si139": 1.576, "Al221": 1.789}, "bond_angles_degrees": [139.9], "iao_charge": -0.89, "iao_charge_in_the_clean_stack": -0.85}, {"atom": "Al274", "bonds_angstrom": {"O189": 1.789, "O257": 1.791, "O199": 1.843, "O153": 1.862}, "bond_angles_degrees": [84.5, 100.4, 102.7, 108.1, 111.5, 140.1], "iao_charge": 1.39, "iao_charge_in_the_clean_stack": 1.34}, {"atom": "O155", "bonds_angstrom": {"Si109": 1.897, "Si140": 1.923, "Si139": 1.978, "Si149": 2.113}, "bond_angles_degrees": [106.6, 108.3, 109.3, 110.3, 110.8, 111.4], "iao_charge": -0.74, "iao_charge_in_the_clean_stack": -0.86}, {"atom": "Al217", "bonds_angstrom": {"O205": 1.766, "O191": 1.843, "O223": 1.854, "O164": 1.884, "O165": 1.946}, "iao_charge": 1.3, "iao_charge_in_the_clean_stack": 1.27}], "distances_across_the_defect_angstrom": {"Si140–Si109": 3.14, "Si140–Si139": 3.18, "Si139–Si109": 3.2, "Si140–Si149": 3.24, "Si149–Si109": 3.29, "Si139–Si149": 3.32}, "new_bonds_angstrom": {"Si109–O155": 1.9, "Si139–O155": 1.98, "Si149–O155": 2.11, "Al197–O278": 2.11, "O223–Al273": 1.88}, "broken_bonds_angstrom": {"O154–Al274": 2.92, "O155–Al217": 4.03, "O155–Al221": 3.9, "O223–Al233": 2.82}, "largest_move_of_a_host_atom_angstrom": {"within 5 Å": 2.83, "beyond": 0.36}, "hirshfeld_spins": {"Si140": 0.52}, "hyperfine_couplings_MHz": [{"atom": "Si140", "isotope": "Si-29", "isotropic": -598.9, "principal_values": [-737.0, -530.5, -529.2]}, {"atom": "C121", "isotope": "C-13", "isotropic": 37.2, "principal_values": [28.5, 29.2, 53.8]}, {"atom": "C128", "isotope": "C-13", "isotropic": 35.3, "principal_values": [27.0, 27.7, 51.3]}, {"atom": "O155", "isotope": "O-17", "isotropic": -31.0, "principal_values": [-40.9, -26.1, -26.0]}], "localised_orbitals": [{"eV": -0.97, "spin": "up", "filling": 1.0, "share_on_the_near_atoms": 0.48, "largest_shares": {"Si140": 0.28, "C121": 0.07, "C128": 0.07}}, {"eV": 1.4, "spin": "down", "filling": 0.0, "share_on_the_near_atoms": 0.71, "largest_shares": {"Si140": 0.46, "C121": 0.07, "C128": 0.07}}, {"eV": 2.6, "spin": "up", "filling": 0.0, "share_on_the_near_atoms": 0.54, "largest_shares": {"Si140": 0.09, "Si109": 0.09, "O155": 0.08, "Si149": 0.05}}, {"eV": 2.67, "spin": "down", "filling": 0.0, "share_on_the_near_atoms": 0.48, "largest_shares": {"Si109": 0.09, "O155": 0.07, "Si140": 0.06, "Si149": 0.04}}], "included_correction_for_periodic_images_eV": 0.97, "near_atoms_angstrom": {"O155": [0.02, 0.09, -0.16], "Si139": [1.35, -1.19, 0.56], "Si140": [0.43, 1.85, 0.49], "Si149": [-1.88, -0.42, 0.61], "Si109": [-0.01, 0.06, -2.06], "O154": [1.21, -0.85, 2.09], "O164": [-1.73, -0.16, 2.18], "C134": [-2.11, -2.11, -0.04], "C123": [0.84, -2.88, 0.04], "C94": [1.28, -1.17, -2.51], "C127": [2.99, -0.65, -0.05], "C104": [-1.71, -0.42, -2.54], "C135": [-3.01, 0.83, -0.07], "C121": [-0.88, 3.0, -0.09], "C128": [2.13, 2.29, -0.04], "C95": [0.43, 1.78, -2.54], "Si112": [3.01, -0.67, -1.94], "Al221": [1.83, 0.32, 3.3], "Al217": [-1.56, 1.32, 3.34], "O223": [0.2, 1.01, 3.8], "O165": [-2.48, 2.58, 2.17], "O199": [2.4, -1.26, 4.28], "O205": [-2.87, 0.61, 4.29], "O191": [-1.23, 2.94, 4.16], "O153": [2.31, -4.14, 2.32], "Al274": [2.15, -3.02, 3.8], "O189": [0.77, -3.74, 4.68], "O257": [3.5, -3.98, 4.46]}}, "change of HSE06's formation energy in a cell of twice the area, eV": 0.07, "higher_forms_without_the_electronic_search": {"HSE06": [{"eV_higher": 0.17, "net_spin_moment_mu_B": 1, "new_bonds_angstrom": {"Si139–O155": 1.8, "Si140–O223": 1.65, "Si149–O155": 1.82, "Al197–O278": 2.15}, "broken_bonds_angstrom": {"O155–Al217": 3.63, "O155–Al221": 3.36, "Al197–O238": 2.49, "Al217–O223": 2.63, "O223–Al233": 4.45}}], "r²SCAN": [{"eV_higher": 0.24, "net_spin_moment_mu_B": 1, "new_bonds_angstrom": {"Si139–O155": 1.83, "Si140–O223": 1.67, "Si149–O155": 1.85, "Al197–O278": 2.17}, "broken_bonds_angstrom": {"O155–Al217": 3.61, "O155–Al221": 3.47, "Al197–O238": 2.46, "Al217–O223": 2.3, "O223–Al233": 4.42}}, {"eV_higher": 0.54, "net_spin_moment_mu_B": 1, "new_bonds_angstrom": {"Si109–Si140": 2.6, "Si139–O155": 1.85, "Si149–O155": 1.89, "Al197–O278": 2.11, "O223–Al273": 1.93}, "broken_bonds_angstrom": {"O155–Al217": 3.45, "O155–Al221": 3.32, "O223–Al233": 3.2}}, {"eV_higher": 1.03, "net_spin_moment_mu_B": 1, "new_bonds_angstrom": {"Si109–O155": 1.77, "Si140–O154": 1.8, "Si149–O155": 1.91, "Al197–O278": 2.13}, "broken_bonds_angstrom": {"O154–Al274": 4.11, "O155–Al217": 4.08, "O155–Al221": 4.19, "O164–Al175": 2.58}}]}}, {"charge": "+2", "formation_energy_eV": {"HSE06": 0.62, "HISS": 0.14, "r²SCAN": 1.63}, "in_HSE06": {"net_spin_moment_mu_B": 0, "atoms": [{"atom": "Si140", "bonds_angstrom": {"C121": 1.881, "C128": 1.894}, "bond_angles_degrees": [107.7], "iao_charge": 0.59, "iao_charge_in_the_clean_stack": 1.27}, {"atom": "Si139", "bonds_angstrom": {"O154": 1.589, "C123": 1.846, "C127": 1.847, "O155": 1.858}, "bond_angles_degrees": [102.2, 104.2, 109.2, 111.6, 113.2, 115.8], "iao_charge": 1.42, "iao_charge_in_the_clean_stack": 1.28}, {"atom": "Si149", "bonds_angstrom": {"O164": 1.62, "C134": 1.839, "C135": 1.841, "O155": 1.89}, "bond_angles_degrees": [100.7, 105.9, 108.9, 110.3, 112.6, 118.3], "iao_charge": 1.42, "iao_charge_in_the_clean_stack": 1.28}, {"atom": "Si109", "bonds_angstrom": {"C104": 1.845, "O155": 1.847, "C94": 1.849, "C95": 1.852}, "bond_angles_degrees": [103.6, 104.5, 111.5, 111.6, 111.9, 113.1], "iao_charge": 1.21, "iao_charge_in_the_clean_stack": 1.06}, {"atom": "O155", "bonds_angstrom": {"Si109": 1.847, "Si139": 1.858, "Si149": 1.89}, "bond_angles_degrees": [114.5, 114.8, 115.0], "iao_charge": -0.77, "iao_charge_in_the_clean_stack": -0.86}, {"atom": "O154", "bonds_angstrom": {"Si139": 1.589, "Al221": 1.779}, "bond_angles_degrees": [140.4], "iao_charge": -0.89, "iao_charge_in_the_clean_stack": -0.85}, {"atom": "Al274", "bonds_angstrom": {"O189": 1.791, "O257": 1.792, "O199": 1.838, "O153": 1.858}, "bond_angles_degrees": [84.5, 100.0, 102.3, 107.6, 111.2, 141.2], "iao_charge": 1.39, "iao_charge_in_the_clean_stack": 1.34}, {"atom": "Al217", "bonds_angstrom": {"O205": 1.772, "O191": 1.832, "O164": 1.87, "O223": 1.923, "O165": 1.993}, "iao_charge": 1.26, "iao_charge_in_the_clean_stack": 1.27}], "distances_across_the_defect_angstrom": {"Si139–Si109": 3.12, "Si149–Si109": 3.15, "Si139–Si149": 3.16, "Si140–Si139": 3.36, "Si140–Si149": 3.37, "Si140–Si109": 3.57}, "new_bonds_angstrom": {"Si109–O155": 1.85, "Si139–O155": 1.86, "Si149–O155": 1.89, "Al197–O278": 2.19}, "broken_bonds_angstrom": {"Si140–O155": 2.49, "O154–Al274": 2.89, "O155–Al217": 4.02, "O155–Al221": 3.94}, "largest_move_of_a_host_atom_angstrom": {"within 5 Å": 2.95, "beyond": 0.35}, "localised_orbitals": [{"eV": -0.77, "spin": "both", "filling": 1.0, "share_on_the_near_atoms": 0.58, "largest_shares": {"Si140": 0.35, "C121": 0.09, "C128": 0.08}}, {"eV": 2.55, "spin": "both", "filling": 0.0, "share_on_the_near_atoms": 0.64, "largest_shares": {"Si140": 0.39, "O155": 0.07}}], "included_correction_for_periodic_images_eV": 0.42, "near_atoms_angstrom": {"O155": [-0.07, -0.12, -0.15], "Si139": [1.28, -1.17, 0.56], "Si149": [-1.79, -0.42, 0.58], "Si109": [-0.02, 0.04, -1.99], "Si140": [0.46, 2.07, 0.9], "O154": [1.16, -0.87, 2.12], "O164": [-1.72, -0.19, 2.18], "C134": [-2.13, -2.12, -0.04], "C123": [0.83, -2.89, 0.05], "C127": [2.95, -0.64, -0.03], "C94": [1.27, -1.18, -2.5], "C135": [-2.98, 0.82, -0.06], "C104": [-1.72, -0.43, -2.54], "C95": [0.42, 1.77, -2.51], "C128": [2.11, 2.32, 0.0], "C121": [-0.86, 3.01, -0.05], "Si112": [2.99, -0.66, -1.92], "Al221": [1.73, 0.3, 3.33], "Al217": [-1.52, 1.28, 3.32], "O165": [-2.53, 2.56, 2.18], "O223": [0.1, 0.78, 4.23], "O199": [2.4, -1.25, 4.28], "O191": [-1.13, 2.93, 4.03], "O205": [-2.88, 0.64, 4.26], "O153": [2.32, -4.13, 2.32], "Al274": [2.15, -3.0, 3.79], "O189": [0.78, -3.73, 4.68], "O257": [3.5, -3.96, 4.46]}}, "change of HSE06's formation energy in a cell of twice the area, eV": 0.04, "higher_forms_without_the_electronic_search": {"r²SCAN": [{"eV_higher": 0.52, "net_spin_moment_mu_B": 0, "new_bonds_angstrom": {"Si109–Si140": 2.34, "Si139–O155": 1.8, "Si149–O155": 1.85, "Al197–O278": 2.13, "O223–Al273": 1.92}, "broken_bonds_angstrom": {"O155–Al217": 3.33, "O155–Al221": 3.17, "O223–Al233": 3.11}}, {"eV_higher": 0.86, "net_spin_moment_mu_B": 0, "broken_bonds_angstrom": {"O154–Al274": 2.6}}, {"eV_higher": 1.3, "net_spin_moment_mu_B": 0, "new_bonds_angstrom": {"Si149–O161": 1.88}, "broken_bonds_angstrom": {"O154–Al274": 2.38}}]}}, {"charge": "+1", "formation_energy_eV": {"HSE06": 2.7, "HISS": 2.6, "r²SCAN": 3.22}, "in_HSE06": {"net_spin_moment_mu_B": 1, "atoms": [{"atom": "Si140", "bonds_angstrom": {"C121": 1.941, "C128": 1.948}, "bond_angles_degrees": [105.3], "iao_charge": 0.2, "iao_charge_in_the_clean_stack": 1.27}, {"atom": "Si139", "bonds_angstrom": {"O154": 1.598, "O155": 1.816, "C123": 1.845, "C127": 1.854}, "bond_angles_degrees": [101.3, 106.7, 109.1, 112.7, 113.2, 113.5], "iao_charge": 1.43, "iao_charge_in_the_clean_stack": 1.28}, {"atom": "Si149", "bonds_angstrom": {"O164": 1.632, "C134": 1.843, "C135": 1.844, "O155": 1.847}, "bond_angles_degrees": [97.6, 105.0, 112.0, 112.5, 113.0, 117.0], "iao_charge": 1.42, "iao_charge_in_the_clean_stack": 1.28}, {"atom": "Si109", "bonds_angstrom": {"O155": 1.803, "C104": 1.849, "C94": 1.853, "C95": 1.859}, "bond_angles_degrees": [102.7, 103.5, 111.0, 111.2, 113.0, 115.0], "iao_charge": 1.22, "iao_charge_in_the_clean_stack": 1.06}, {"atom": "O155", "bonds_angstrom": {"Si109": 1.803, "Si139": 1.816, "Si149": 1.847}, "bond_angles_degrees": [117.0, 117.2, 117.4], "iao_charge": -0.79, "iao_charge_in_the_clean_stack": -0.86}, {"atom": "O154", "bonds_angstrom": {"Si139": 1.598, "Al221": 1.794}, "bond_angles_degrees": [135.8], "iao_charge": -0.89, "iao_charge_in_the_clean_stack": -0.85}, {"atom": "Al274", "bonds_angstrom": {"O257": 1.799, "O189": 1.801, "O199": 1.84, "O153": 1.857}, "bond_angles_degrees": [83.9, 98.7, 102.0, 105.9, 110.8, 143.5], "iao_charge": 1.38, "iao_charge_in_the_clean_stack": 1.34}, {"atom": "Al217", "bonds_angstrom": {"O205": 1.774, "O191": 1.841, "O164": 1.894, "O223": 1.928, "O165": 1.963}, "iao_charge": 1.25, "iao_charge_in_the_clean_stack": 1.27}], "distances_across_the_defect_angstrom": {"Si139–Si109": 3.08, "Si149–Si109": 3.12, "Si139–Si149": 3.13, "Si140–Si149": 3.53, "Si140–Si139": 3.53, "Si140–Si109": 3.8}, "new_bonds_angstrom": {"Si109–O155": 1.8, "Si139–O155": 1.82, "Si149–O155": 1.85}, "broken_bonds_angstrom": {"Si140–O155": 2.84, "O154–Al274": 2.74, "O155–Al217": 4.08, "O155–Al221": 3.95}, "largest_move_of_a_host_atom_angstrom": {"within 5 Å": 3.06, "beyond": 0.28}, "hirshfeld_spins": {"Si140": 0.47}, "hyperfine_couplings_MHz": [{"atom": "Si140", "isotope": "Si-29", "isotropic": -105.9, "principal_values": [-257.2, -32.3, -28.0]}, {"atom": "O155", "isotope": "O-17", "isotropic": -51.6, "principal_values": [-59.8, -47.6, -47.5]}, {"atom": "Si136", "isotope": "Si-29", "isotropic": -51.3, "principal_values": [-53.3, -51.0, -49.6]}, {"atom": "Si137", "isotope": "Si-29", "isotropic": -15.1, "principal_values": [-20.0, -13.0, -12.2]}], "localised_orbitals": [{"eV": -0.48, "spin": "up", "filling": 1.0, "share_on_the_near_atoms": 0.35, "largest_shares": {"Si140": 0.2, "C128": 0.06, "C121": 0.06, "C1": 0.05}}, {"eV": -0.27, "spin": "down", "filling": 1.0, "share_on_the_near_atoms": 0.61, "largest_shares": {"Si140": 0.38, "C128": 0.09, "C121": 0.09}}, {"eV": 1.65, "spin": "up", "filling": 1.0, "share_on_the_near_atoms": 0.65, "largest_shares": {"Si140": 0.45}}, {"eV": 3.35, "spin": "down", "filling": 0.0, "share_on_the_near_atoms": 0.35, "largest_shares": {"Si140": 0.2}}], "included_correction_for_periodic_images_eV": 0.13, "near_atoms_angstrom": {"O155": [-0.1, -0.25, -0.19], "Si139": [1.26, -1.2, 0.56], "Si149": [-1.77, -0.43, 0.58], "Si109": [-0.03, 0.01, -1.97], "Si140": [0.51, 2.21, 1.08], "O154": [1.17, -0.97, 2.14], "O164": [-1.76, -0.22, 2.19], "C127": [2.93, -0.66, -0.04], "C134": [-2.14, -2.13, -0.04], "C123": [0.84, -2.92, 0.04], "C94": [1.27, -1.19, -2.51], "C95": [0.42, 1.74, -2.49], "C135": [-2.98, 0.81, -0.06], "C104": [-1.73, -0.44, -2.54], "C121": [-0.87, 3.03, -0.02], "C128": [2.14, 2.32, 0.02], "Si112": [2.99, -0.68, -1.92], "Al221": [1.7, 0.3, 3.28], "Al217": [-1.53, 1.3, 3.3], "O165": [-2.54, 2.56, 2.18], "O223": [0.08, 0.77, 4.22], "O199": [2.4, -1.22, 4.28], "O191": [-1.16, 2.94, 4.05], "O205": [-2.88, 0.66, 4.25], "Al274": [2.14, -2.96, 3.75], "O153": [2.33, -4.13, 2.31], "O189": [0.78, -3.71, 4.66], "O257": [3.5, -3.9, 4.45]}}, "change of HSE06's formation energy in a cell of twice the area, eV": 0.0, "higher_forms_without_the_electronic_search": {"r²SCAN": [{"eV_higher": 0.26, "net_spin_moment_mu_B": 1}, {"eV_higher": 0.4, "net_spin_moment_mu_B": 1, "new_bonds_angstrom": {"Si109–O155": 1.75, "Si149–O155": 1.78}, "broken_bonds_angstrom": {"O155–Al217": 3.84, "O155–Al221": 4.27}}, {"eV_higher": 0.49, "net_spin_moment_mu_B": 1, "new_bonds_angstrom": {"Si139–O155": 1.74, "Si149–O155": 1.76}, "broken_bonds_angstrom": {"O155–Al217": 3.57, "O155–Al221": 3.4}}, {"eV_higher": 0.63, "net_spin_moment_mu_B": 1, "new_bonds_angstrom": {"Si109–Si140": 2.44, "Si139–O155": 1.81}, "broken_bonds_angstrom": {"O155–Al217": 3.2}}, {"eV_higher": 0.75, "net_spin_moment_mu_B": 1, "new_bonds_angstrom": {"Si109–Si140": 2.49, "Si139–O155": 1.65, "Si149–O155": 1.67, "Al197–O278": 2.17, "O223–Al273": 1.93}, "broken_bonds_angstrom": {"Si140–O155": 2.34, "O155–Al217": 3.51, "O155–Al221": 3.35, "O223–Al233": 2.94}}, {"eV_higher": 0.97, "net_spin_moment_mu_B": 1, "new_bonds_angstrom": {"Si149–O161": 1.93}}]}}, {"charge": "0", "formation_energy_eV": {"HSE06": 4.45, "HISS": 4.93, "r²SCAN": 4.53}, "in_HSE06": {"net_spin_moment_mu_B": 0, "atoms": [{"atom": "Si140", "bonds_angstrom": {"O155": 1.655, "C128": 1.87, "C121": 1.881, "Si109": 2.616}, "bond_angles_degrees": [95.6, 99.5, 107.3, 110.6, 113.2, 129.3], "iao_charge": 1.02, "iao_charge_in_the_clean_stack": 1.27}, {"atom": "Si139", "bonds_angstrom": {"O154": 1.665, "C123": 1.856, "C127": 2.037}, "bond_angles_degrees": [100.1, 104.0, 109.9], "iao_charge": 0.95, "iao_charge_in_the_clean_stack": 1.28}, {"atom": "Si149", "bonds_angstrom": {"O164": 1.669, "C134": 1.869, "C135": 2.014}, "bond_angles_degrees": [97.3, 101.9, 119.2], "iao_charge": 0.98, "iao_charge_in_the_clean_stack": 1.28}, {"atom": "Si109", "bonds_angstrom": {"C95": 1.867, "C94": 1.921, "C104": 1.934, "Si140": 2.616}, "bond_angles_degrees": [80.1, 102.6, 109.8, 110.5, 124.0, 126.0], "iao_charge": 0.67, "iao_charge_in_the_clean_stack": 1.06}], "distances_across_the_defect_angstrom": {"Si140–Si109": 2.62, "Si139–Si149": 2.67, "Si140–Si139": 3.04, "Si140–Si149": 3.07, "Si139–Si109": 3.16, "Si149–Si109": 3.17}, "new_bonds_angstrom": {"Si109–Si140": 2.62}, "largest_move_of_a_host_atom_angstrom": {"within 5 Å": 0.51, "beyond": 0.12}, "localised_orbitals": [{"eV": 0.66, "spin": "both", "filling": 1.0, "share_on_the_near_atoms": 0.82, "largest_shares": {"Si139": 0.14, "Si149": 0.13, "Si109": 0.13, "Si140": 0.11}}, {"eV": 3.68, "spin": "both", "filling": 0.0, "share_on_the_near_atoms": 0.61, "largest_shares": {"Si149": 0.14, "Si139": 0.13, "C135": 0.05, "Si140": 0.05}}], "included_correction_for_periodic_images_eV": 0.0, "near_atoms_angstrom": {"Si140": [0.46, 1.62, 0.31], "Si139": [1.01, -1.34, 0.75], "Si149": [-1.57, -0.65, 0.75], "Si109": [0.05, 0.19, -1.85], "O155": [0.45, 1.15, 1.89], "C127": [2.82, -0.72, 0.04], "C135": [-2.89, 0.68, 0.01], "C94": [1.25, -1.17, -2.47], "C104": [-1.66, -0.43, -2.49], "O164": [-1.88, -0.37, 2.37], "C121": [-0.84, 2.92, -0.09], "O154": [1.36, -1.45, 2.37], "C134": [-2.15, -2.25, -0.02], "C123": [0.8, -3.03, 0.02], "C128": [2.17, 2.27, -0.07], "C95": [0.46, 1.84, -2.63], "Si112": [2.95, -0.7, -1.86]}}, "change of HSE06's formation energy in a cell of twice the area, eV": -0.02, "higher_forms_without_the_electronic_search": {"r²SCAN": [{"eV_higher": 0.36, "net_spin_moment_mu_B": 0, "new_bonds_angstrom": {"Si109–Si139": 2.62, "O155–Al273": 2.13}, "broken_bonds_angstrom": {"O154–Al274": 3.18}}, {"eV_higher": 0.68, "net_spin_moment_mu_B": 0, "new_bonds_angstrom": {"O155–Al273": 2.22}, "broken_bonds_angstrom": {"O164–Al175": 2.8}}, {"eV_higher": 0.91, "net_spin_moment_mu_B": 0, "new_bonds_angstrom": {"Si109–Si140": 2.41, "Si139–O155": 1.74, "Si140–Si149": 2.49}, "broken_bonds_angstrom": {"O155–Al217": 3.39}}, {"eV_higher": 1.13, "net_spin_moment_mu_B": 0, "new_bonds_angstrom": {"Si109–O155": 1.81, "Si139–O155": 1.83, "Si149–O155": 1.84}, "broken_bonds_angstrom": {"Si140–O155": 2.99, "O155–Al217": 4.1, "O155–Al221": 3.85}}]}}, {"charge": "−1", "formation_energy_eV": {"HSE06": 7.58, "HISS": 8.51, "r²SCAN": 7.15}, "in_HSE06": {"net_spin_moment_mu_B": 1, "atoms": [{"atom": "Si140", "bonds_angstrom": {"O155": 1.717, "C121": 1.989, "C128": 2.012, "Si109": 2.51}, "bond_angles_degrees": [95.1, 96.4, 98.2, 100.5, 105.5, 151.0], "iao_charge": 0.87, "iao_charge_in_the_clean_stack": 1.27}, {"atom": "Si139", "bonds_angstrom": {"O154": 1.68, "C123": 1.891, "C127": 1.951}, "bond_angles_degrees": [104.8, 106.5, 106.6], "iao_charge": 0.83, "iao_charge_in_the_clean_stack": 1.28}, {"atom": "Si149", "bonds_angstrom": {"O164": 1.676, "C134": 1.917, "C135": 1.948}, "bond_angles_degrees": [102.1, 104.2, 113.5], "iao_charge": 0.87, "iao_charge_in_the_clean_stack": 1.28}, {"atom": "Si109", "bonds_angstrom": {"C95": 1.867, "C94": 1.935, "C104": 1.94, "Si140": 2.51}, "bond_angles_degrees": [87.3, 103.6, 109.3, 110.4, 122.0, 122.3], "iao_charge": 0.65, "iao_charge_in_the_clean_stack": 1.06}], "distances_across_the_defect_angstrom": {"Si140–Si109": 2.51, "Si140–Si149": 2.66, "Si140–Si139": 2.76, "Si139–Si149": 2.98, "Si149–Si109": 3.14, "Si139–Si109": 3.18}, "new_bonds_angstrom": {"Si109–Si140": 2.51}, "largest_move_of_a_host_atom_angstrom": {"within 5 Å": 0.49, "beyond": 0.09}, "hirshfeld_spins": {"Si139": 0.19, "Si149": 0.19, "Si140": 0.14, "C135": 0.07}, "hyperfine_couplings_MHz": [{"atom": "Si139", "isotope": "Si-29", "isotropic": -381.8, "principal_values": [-437.7, -356.0, -351.9]}, {"atom": "Si149", "isotope": "Si-29", "isotropic": -356.2, "principal_values": [-412.0, -330.9, -325.7]}, {"atom": "C127", "isotope": "C-13", "isotropic": 51.9, "principal_values": [45.4, 45.8, 64.6]}, {"atom": "C135", "isotope": "C-13", "isotropic": 47.5, "principal_values": [40.1, 40.4, 62.0]}], "localised_orbitals": [{"eV": 1.53, "spin": "up", "filling": 1.0, "share_on_the_near_atoms": 0.83, "largest_shares": {"Si109": 0.18, "Si139": 0.13, "Si149": 0.11, "Si140": 0.11}}, {"eV": 1.75, "spin": "down", "filling": 1.0, "share_on_the_near_atoms": 0.83, "largest_shares": {"Si109": 0.17, "Si139": 0.15, "Si149": 0.13, "Si140": 0.1}}, {"eV": 2.15, "spin": "up", "filling": 1.0, "share_on_the_near_atoms": 0.84, "largest_shares": {"Si139": 0.18, "Si149": 0.18, "Si140": 0.12, "C135": 0.07}}, {"eV": 3.57, "spin": "down", "filling": 0.0, "share_on_the_near_atoms": 0.7, "largest_shares": {"Si149": 0.16, "Si139": 0.15, "Si140": 0.1, "C135": 0.05}}], "included_correction_for_periodic_images_eV": 0.1, "near_atoms_angstrom": {"Si140": [0.31, 1.32, 0.36], "Si149": [-1.65, -0.45, 0.7], "Si109": [0.04, 0.19, -1.87], "Si139": [1.21, -1.27, 0.71], "O155": [0.36, 1.26, 2.07], "C121": [-0.86, 2.86, -0.09], "C128": [2.08, 2.18, -0.04], "C134": [-2.1, -2.17, -0.02], "C94": [1.27, -1.18, -2.49], "O164": [-1.91, -0.33, 2.35], "C104": [-1.68, -0.42, -2.51], "C127": [2.97, -0.76, 0.02], "C123": [0.84, -2.99, 0.02], "C135": [-3.03, 0.74, -0.01], "O154": [1.44, -1.44, 2.36], "C95": [0.45, 1.83, -2.65], "Si112": [2.98, -0.72, -1.87]}}, "change of HSE06's formation energy in a cell of twice the area, eV": -0.02, "higher_forms_without_the_electronic_search": {"r²SCAN": [{"eV_higher": 0.48, "net_spin_moment_mu_B": 1, "new_bonds_angstrom": {"Si139–Al274": 2.62, "O155–Al273": 2.1}, "broken_bonds_angstrom": {"O154–Al274": 3.28}}]}}, {"charge": "−2", "formation_energy_eV": {"HSE06": 10.3, "HISS": 11.61, "r²SCAN": 9.49}, "in_HSE06": {"net_spin_moment_mu_B": 0, "atoms": [{"atom": "Si140", "bonds_angstrom": {"O155": 1.778, "C121": 2.26, "C128": 2.262, "Si149": 2.361, "Si139": 2.42, "Si109": 2.473}, "iao_charge": 0.61, "iao_charge_in_the_clean_stack": 1.27}, {"atom": "Si139", "bonds_angstrom": {"O154": 1.697, "C127": 1.897, "C123": 1.931, "Si140": 2.42}, "bond_angles_degrees": [101.0, 102.4, 105.8, 107.2, 108.3, 130.8], "iao_charge": 0.83, "iao_charge_in_the_clean_stack": 1.28}, {"atom": "Si149", "bonds_angstrom": {"O164": 1.69, "C135": 1.898, "C134": 1.947, "Si140": 2.361}, "bond_angles_degrees": [101.8, 103.9, 105.1, 105.9, 109.9, 128.2], "iao_charge": 0.86, "iao_charge_in_the_clean_stack": 1.28}, {"atom": "Si109", "bonds_angstrom": {"C95": 1.879, "C94": 1.938, "C104": 1.941, "Si140": 2.473}, "bond_angles_degrees": [94.0, 105.3, 108.5, 109.4, 119.1, 119.4], "iao_charge": 0.6, "iao_charge_in_the_clean_stack": 1.06}], "distances_across_the_defect_angstrom": {"Si140–Si149": 2.36, "Si140–Si139": 2.42, "Si140–Si109": 2.47, "Si149–Si109": 3.13, "Si139–Si109": 3.16, "Si139–Si149": 3.18}, "new_bonds_angstrom": {"Si109–Si140": 2.47, "Si139–Si140": 2.42, "Si140–Si149": 2.36}, "largest_move_of_a_host_atom_angstrom": {"within 5 Å": 0.79, "beyond": 0.09}, "localised_orbitals": [{"eV": 1.87, "spin": "both", "filling": 1.0, "share_on_the_near_atoms": 0.82, "largest_shares": {"Si109": 0.23, "Si140": 0.15, "Si139": 0.1, "Si149": 0.07}}, {"eV": 2.24, "spin": "both", "filling": 1.0, "share_on_the_near_atoms": 0.81, "largest_shares": {"Si149": 0.16, "Si140": 0.13, "Si139": 0.13, "C128": 0.09}}], "included_correction_for_periodic_images_eV": 0.42, "near_atoms_angstrom": {"Si140": [0.23, 0.98, 0.45], "Si109": [0.03, 0.15, -1.87], "Si149": [-1.73, -0.32, 0.68], "Si139": [1.35, -1.16, 0.69], "O155": [0.32, 1.28, 2.2], "C134": [-2.07, -2.11, -0.02], "C121": [-0.88, 2.87, -0.08], "C128": [2.09, 2.18, -0.02], "C123": [0.87, -2.91, 0.03], "C94": [1.29, -1.18, -2.51], "O164": [-1.96, -0.3, 2.35], "C104": [-1.7, -0.42, -2.53], "O154": [1.49, -1.43, 2.36], "C127": [3.07, -0.75, 0.0], "C135": [-3.09, 0.79, -0.03], "C95": [0.44, 1.82, -2.64], "Si112": [3.0, -0.71, -1.88]}}, "change of HSE06's formation energy in a cell of twice the area, eV": -0.1, "higher_forms_without_the_electronic_search": {"r²SCAN": [{"eV_higher": 0.28, "net_spin_moment_mu_B": 0, "new_bonds_angstrom": {"Si109–Si139": 2.61, "Si139–Si140": 2.45, "Si139–Si149": 2.41, "O155–Al273": 2.01}, "broken_bonds_angstrom": {"O155–Al217": 2.47}}, {"eV_higher": 0.35, "net_spin_moment_mu_B": 0, "new_bonds_angstrom": {"Si109–Si149": 2.6, "Si139–Si149": 2.43, "Si140–Si149": 2.44, "O155–Al273": 1.99}, "broken_bonds_angstrom": {"O155–Al221": 2.38}}]}}], "to_add_to_HSE06's_formation_energies_eV": {"with C from 4H-SiC that is in equilibrium with the element Si": -0.55}, "charges_tried_and_not_held": {"r²SCAN": {"−3": "the charge or a change of bonds went elsewhere in the stack", "−4": "the charge or a change of bonds went elsewhere in the stack"}}, "agreement_of_the_functionals": {"formation_energies_of_one_sign": "5 of 7"}, "run_times": ["r²SCAN relaxation in our DFT code, 56 runs (284 to 285 atoms): 49 to 1,461 s each on 16 vCPUs (AMD EPYC, Intel Xeon, Intel Xeon 6975P-C).", "search of the defect's forms with the learned potential PET-MAD, 2 runs (284 atoms): 422 to 776 s each on 16 vCPUs (AMD EPYC, Intel Xeon).", "r²SCAN single point with a search for lower states in our DFT code, 8 runs (284 to 285 atoms): 80 to 423 s each on 16 vCPUs (AMD EPYC, Intel Xeon).", "r²SCAN rough single points on the proposed forms in our DFT code, 8 runs (284 atoms): 98 to 306 s each on 16 vCPUs (AMD EPYC, Intel Xeon, Intel Xeon 6975P-C).", "relaxations with a learned potential, and not DFT, 14 runs (284 atoms): 9 to 18 s each on one shared H100.", "HSE06 relaxation in our DFT code, 9 runs (284 to 285 atoms): 221 to 1,355 s each on 16 vCPUs (AMD EPYC, AMD EPYC 9755, Intel Xeon).", "HSE06 single point with a search for lower states in our DFT code (285 atoms): 33 s on one H200.", "HSE06 single point with a search for lower states in our DFT code, 7 runs (284 atoms): 29 to 37 s each on one H100.", "HISS single point with a search for lower states in our DFT code, 7 runs (284 atoms): 446 to 1,128 s each on 32 vCPUs (AMD EPYC, Intel Xeon).", "HISS single point with a search for lower states in our DFT code (285 atoms): 75 s on one H200.", "TASK single point with a search for lower states in our DFT code, 8 runs (284 to 285 atoms): 85 to 878 s each on 16 vCPUs (AMD EPYC, Intel Xeon).", "HSE06 single point with a search for lower states in our DFT code, 8 runs (284 atoms): 606 to 1,894 s each on 32 vCPUs (AMD EPYC, Intel Xeon).", "HSE06 relaxation in our DFT code, 4 runs (569 to 570 atoms): 29 to 66 s each on one H100.", "HSE06 relaxation in our DFT code, 4 runs (569 atoms): 685 to 2,786 s each on 32 vCPUs (AMD EPYC, Intel Xeon)."]}